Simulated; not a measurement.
{"formula": "Na6P4O10·4H2O", "space_group": "P-1", "property": "dielectric response", "method": {"name": "r²SCAN perturbation theory, at 0 K", "program": "dft"}, "notes": ["Harmonic stretches of bonds to H lie several per cent above the real ones.", "Any group that turns in the real crystal, and would add to the static permittivity, is held here in one orientation.", "The indices and the reflectance, at normal incidence, hold well below the gap and above the vibrations, and the polarisability is by Clausius and Mossotti's relation. A single permittivity is a mean over directions, and the single index and the reflectance follow from the mean electronic permittivity. The principal indices are listed lowest first, and the birefringence is their spread.", "Tensors have x along a and y in the plane of a and b, and a Born tensor is that of the atom at its site's listed position, with a row for each direction of the field. An element's sites are numbered in the structure's order.", "The listed frequencies are harmonic, at Γ and transverse, with each degenerate set given once. Stability away from Γ wasn't calculated.", "The remaining notes are on the crystal's structure and ground state.", "The gap in r²SCAN is typically 20 to 30% too narrow, by our tests."], "structure": {"cell": {"a": 5.982, "b": 6.149, "c": 11.376, "alpha": 99.1, "beta": 95.97, "gamma": 117.62}, "sites": [["Na", "2i", 0.0766, 0.1739, 0.3802], ["Na", "2i", 0.2727, 0.3062, 0.081], ["Na", "2i", 0.3323, 0.491, 0.6451], ["H", "2i", 0.0921, 0.3694, 0.8535], ["H", "2i", 0.2236, 0.8042, 0.0137], ["H", "2i", 0.2399, 0.8924, 0.8893], ["H", "2i", 0.2533, 0.2314, 0.8254], ["P", "2i", 0.3423, 0.8342, 0.4293], ["P", "2i", 0.4067, 0.9249, 0.2513], ["O", "2i", 0.084, 0.8172, 0.443], ["O", "2i", 0.1822, 0.9039, 0.9661], ["O", "2i", 0.2345, 0.679, 0.1558], ["O", "2i", 0.2687, 0.3961, 0.8581], ["O", "2i", 0.3054, 0.9748, 0.7468], ["O", "2i", 0.3289, 0.1279, 0.2479], ["O", "2i", 0.3707, 0.6054, 0.4428]], "relaxed_in": "r²SCAN", "starting_structure": "a calculated one from the Materials Project"}, "values": {"static_permittivity": 6.19, "electronic_permittivity": 2.43, "ionic_permittivity": 3.75, "refractive_index": 1.56, "principal_refractive_indices": [1.521, 1.538, 1.62], "birefringence": 0.1, "reflectance_below_the_gap": 0.048, "electronic_polarisability_Å3_per_formula_unit": 27.7, "static_permittivity_tensor": [[5.28, -0.57, -0.4], [-0.57, 5.79, -0.9], [-0.4, -0.9, 7.49]], "electronic_permittivity_tensor": [[2.36, 0.01, 0.01], [0.01, 2.32, -0.04], [0.01, -0.04, 2.62]], "born_charges_e": [{"site": "Na1", "mean": 1.06, "tensor": [[1.24, -0.06, -0.06], [0, 1.08, 0.06], [0, 0.02, 0.87]]}, {"site": "Na2", "mean": 1.15, "tensor": [[1.07, -0.05, 0.06], [-0.06, 1.16, 0.01], [0, 0.07, 1.23]]}, {"site": "Na3", "mean": 1.08, "tensor": [[1.08, 0.01, 0.01], [-0.04, 1.22, -0.02], [-0.03, -0.03, 0.93]]}, {"site": "H1", "mean": 0.6, "tensor": [[1.1, 0.11, 0.07], [0.19, 0.32, 0.01], [0.22, 0.02, 0.39]]}, {"site": "H2", "mean": 0.58, "tensor": [[0.27, 0.01, 0.11], [0, 0.45, -0.17], [0.21, -0.4, 1.02]]}, {"site": "H3", "mean": 0.62, "tensor": [[0.36, 0.18, -0.26], [0.16, 0.51, -0.35], [-0.22, -0.3, 1.01]]}, {"site": "H4", "mean": 0.55, "tensor": [[0.74, -0.42, -0.24], [-0.28, 0.47, 0.1], [-0.22, 0.15, 0.45]]}, {"site": "P1", "mean": 1.75, "tensor": [[2.06, -0.05, -0.05], [-0.08, 1.97, -0.11], [0.16, 0.19, 1.21]]}, {"site": "P2", "mean": 2.44, "tensor": [[2.58, 0.12, 0.19], [-0.03, 2.14, 0.15], [-0.31, -0.28, 2.59]]}, {"site": "O1", "mean": -1.45, "tensor": [[-2.22, -0.26, 0.14], [-0.41, -1.09, 0.07], [0.02, 0.02, -1.04]]}, {"site": "O2", "mean": -1.12, "tensor": [[-0.79, -0.12, 0.05], [-0.13, -0.95, 0.29], [-0.05, 0.36, -1.61]]}, {"site": "O3", "mean": -1.67, "tensor": [[-1.29, -0.17, -0.28], [-0.11, -1.36, -0.39], [-0.16, -0.44, -2.35]]}, {"site": "O4", "mean": -1.1, "tensor": [[-1.4, 0.21, 0.08], [0.03, -0.88, -0.02], [0.01, -0.06, -1.02]]}, {"site": "O5", "mean": -1.61, "tensor": [[-2.14, -0.37, 0.29], [-0.29, -1.23, 0.11], [0.49, 0.29, -1.45]]}, {"site": "O6", "mean": -1.46, "tensor": [[-1.48, 0.51, -0.09], [0.54, -1.68, 0.14], [-0.1, 0.33, -1.23]]}, {"site": "O7", "mean": -1.44, "tensor": [[-1.19, 0.37, -0.03], [0.51, -2.12, 0.11], [-0.03, 0.05, -1.01]]}], "infrared_active_frequencies_cm-1": [76, 95, 103, 127, 131, 140, 150, 162, 172, 186, 195, 202, 205, 217, 229, 238, 244, 260, 266, 276, 281, 320, 340, 398, 466, 479, 500, 566, 596, 646, 683, 784, 817, 859, 942, 999, 1079, 1102, 1138, 1581, 1648, 3346, 3450, 3483, 3584], "permittivity_that_each_adds": [0.27, 0.32, 0.11, 0.17, 0.3, 0.18, 0.07, 0.04, 0.24, 0.0, 0.05, 0.04, 0.14, 0.08, 0.13, 0.09, 0.11, 0.19, 0.03, 0.05, 0.04, 0.03, 0.03, 0.38, 0.07, 0.04, 0.03, 0.12, 0.06, 0.05, 0.04, 0.0, 0.01, 0.0, 0.04, 0.02, 0.05, 0.03, 0.05, 0.0, 0.0, 0.01, 0.01, 0.01, 0.01], "other_optical_frequencies_cm-1": [75, 84, 96, 122, 124, 136, 143, 152, 163, 166, 176, 181, 182, 201, 206, 213, 233, 237, 246, 260, 269, 277, 293, 304, 338, 383, 468, 481, 523, 557, 582, 646, 658, 742, 754, 824, 864, 963, 1069, 1082, 1110, 1138, 1589, 1650, 3348, 3450, 3500, 3572], "highest_polar_longitudinal_frequency_cm-1": 3615}, "ground_state": {"method": "r²SCAN", "program": "dft", "energy_above_hull_meV_per_atom": 72, "magnetic_order": "none"}, "notes_on_the_results": {"notes": ["Of the 3.75 that the ions add to the mean permittivity, 0.38 comes from the vibration at 398 cm⁻¹ (kinetic energy 56% O and 33% P) and 0.32 from that at 95 cm⁻¹ (63% O and 30% Na). The lowest vibration that adds 0.1 or more is at 76 cm⁻¹ (51% O and 39% Na), and adds 0.27. The polar vibrations' mean frequency, weighted by what each adds and taken over inverse squares, is 150 cm⁻¹.", "The lowest optical vibration's kinetic energy is 56% O, 25% Na and 18% P, and the highest one's 93% H.", "The structure's symmetry forbids piezoelectricity."], "on_the_method": {"known_error": "In our tests against measurements, in r²SCAN, electronic permittivities of main-group and closed-shell compounds were typically 4% too high (65 crystals), and static ones under 20 were 4% off (85, mostly measured at room temperature), but no tested crystal was molecular or hydrogen-bonded."}}, "run_times": {"this_property": ["r²SCAN DFPT Γ-point phonons, permittivity and Born charges with their ground state (32 atoms, 32 k-points, further k-points of its own for the field's response): 72 s on 16 vCPUs (Intel Xeon)."]}}